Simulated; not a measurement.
{"formula": "BaSr2(AsO4)2", "space_group": "R-3m", "property": "large polarons", "method": {"name": "r²SCAN, by Fröhlich's model and Feynman's solution of it, from the band masses, the Born charges and the vibrations at Γ", "program": "dft", "known_error": "In our tests on six simple semiconductors and halides, the electrons' coupling lay within 20% of the value that follows from measurements in five (listed by Devreese, arXiv:cond-mat/0004497) and was half of it in CuCl (whose measured phonon we took from memory), and holes, edges of d or f bands and compounds of Pb, Bi or Po weren't tested."}, "notes": ["Spin–orbit coupling is left out. Where an edge is made of the levels of As, other than s levels, it can change that carrier's mass severalfold, and the other values change with the mass.", "Masses are in electron masses, at the polar phonons' energy from each band edge, and α is the Fröhlich coupling. The model leaves out short-range forces, which can trap a carrier whatever its α.", "Here k is in the reciprocal vectors of the cell that is given.", "The remaining notes are on the crystal's structure and ground state.", "The gap in r²SCAN is typically 20 to 30% too narrow, by our tests."], "caution": "Some of these results are doubtful; see the notes after them.", "structure": {"cell": {"a": 5.638, "c": 20.449}, "sites": [["Ba", "3a", 0, 0, 0], ["Sr", "6c", 0, 0, 0.2048], ["As", "6c", 0, 0, 0.4092], ["O", "6c", 0, 0, 0.3265], ["O", "18h", 0.1629, 0.8371, 0.5625]], "relaxed_in": "r²SCAN", "starting_structure": "a calculated one, made by putting other elements into a structure from the Materials Project or the Crystallography Open Database and relaxing it with the learned potential PET-OMat"}, "values": {"electron_frohlich_coupling": null, "electron_polaron_binding_meV": null, "electron_polaron_mass_m_e": null, "hole_frohlich_coupling": null, "hole_polaron_binding_meV": null, "hole_polaron_mass_m_e": null, "mean_longitudinal_polar_phonon_meV": null}, "ground_state": {"method": "r²SCAN", "program": "dft", "energy_above_hull_meV_per_atom": 10, "magnetic_order": "none"}, "notes_on_the_results": {"notes": ["A vibration at Γ is imaginary, at 89i cm⁻¹, so the crystal would distort. That vibration's kinetic energy is 100% O.", "ε∞ is 3.21. What follows is for the undistorted crystal, and leaves out any vibration that stays imaginary with the long wave's own field. By the others, 1/ε∞ − 1/ε₀, as a mean over directions, is 0.249. The longitudinal polar modes that screen most lie between 21 and 108 meV. One mean stands for them only roughly. Of all this, only ε∞ counts as a value.", "Electrons, at Γ: the conductivity mass is 0.42, and α uses ⟨√m⟩² = 0.42. Summed over the polar modes, α is 3.06, and with a mean phonon of 42 meV the length √(ħ/2mω) is 14.7 Å. The polaron is bound by 134 meV, and its mass is 0.80. None of these numbers for the electrons counts as a value, since the crystal would distort.", "Holes, at the zone-boundary point k = (0, 0, 1.5): the conductivity mass is 2.9, and α uses ⟨√m⟩² = 3.0, over 2 bands. Summed over the polar modes, α is 8.27, and with a mean phonon of 42 meV the length √(ħ/2mω) is 5.5 Å. The polaron is bound by 421 meV, and its mass is 330. With the band's anisotropy, the coupling is taken to add to the polaron's mass as α = 10.06 would in a round band. The bands' mixing, which is left out, would make the polaron heavier. By direction and band, the masses run from about 1.1 to 9.8 or more, so one mass stands for them only roughly. The polaron's binding and mass are unsure, since so strongly coupled a carrier may well trap itself and hop, which a large polaron's model doesn't describe. Another valley at the zone-boundary point k = (0.5, 0, 0.5), 0.06 eV further from the gap, is left out. None of these numbers for the holes counts as a value, since the crystal would distort."]}, "run_times": {"this_property": ["r²SCAN DFPT Γ-point phonons, permittivity and Born charges with their ground state (13 atoms, 4×4×4 k-mesh, further k-points of its own for the field's response): 21 s on 16 vCPUs (AMD EPYC).", "r²SCAN single point with band energies, 5 runs (13 atoms, 4×4×4 k-mesh): from 8 s to 14 s (both of those: bands at 23 k-points) on 4 vCPUs (AMD EPYC), summing to 58 s.", "Together these used 9.5 vCPU-minutes."]}}